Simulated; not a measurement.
{"formula": "AgIn0.65Ga0.35Te2", "space_group": "I-42d", "property": "random alloy", "of": {"alloy": "AgIn1-xGaxTe2", "x": 0.35}, "method": {"name": "r²SCAN+rVV10 on a special quasirandom cell of 80 atoms, at 0 K and without the entropy of mixing; the gap is HSE06's without spin–orbit coupling, self-consistent on one k-point, plus what a dense mesh adds in the end members, and with degenerate band edges averaged", "program": "The DFT code, and icet 4.0 for the arrangement", "known_error": "In our tests on 14 alloys of tetrahedral semiconductors, the gap (with spin–orbit coupling, where that was calculated) was on average 0.2 eV narrower than the measured one (mostly at low temperature); outside the nitrides the bowing was on average 0.1 eV off, and usually too small; and six alloys' interaction parameters lay on average 0.03 eV from those fitted to phase diagrams, usually above."}, "notes": ["The gap with spin–orbit coupling is HSE06's, less the 0.18 eV that the coupling takes from the end members' gaps in r²SCAN+rVV10, in proportion.", "The distances are means over each shared site's 4 nearest atoms.", "The formation energy is relative to fcc Ag, α-Ga, fcc In and trigonal Te."], "values": {"band_gap_eV": 1.06, "band_gap_with_spin_orbit_eV": 0.88, "gap_type": "direct", "valence_top_at": "Γ", "conduction_bottom_at": "Γ", "bowing_at_this_x_eV": 0.09, "end_members_gaps_in_this_structure_eV": {"AgInTe2": 0.99, "AgGaTe2": 1.25}, "mixing_energy_meV_per_atom": 2.7, "interaction_parameter_eV_per_shared_site": 0.047, "formation_energy_eV_per_atom": -0.314, "density_g_per_cm3": 5.95, "volume_Å3_per_atom": 32.26, "volume_above_vegards_law_percent": 0.0, "mean_nearest_neighbour_distances_Å": {"In–Te": 2.8, "Ga–Te": 2.64}}, "structure": {"cell": {"a": 6.423, "c": 12.51}, "sites": [["Ag", "4a", 0, 0, 0], [{"In": 0.65, "Ga": 0.35}, "4b", 0, 0, 0.5], ["Te", "8d", 0.2535, 0.25, 0.125]], "relaxed_in": "r²SCAN+rVV10", "starting_structure": "one between the relaxed AgInTe2 and AgGaTe2, both begun in the structure of AgInTe2, which is a measured one from the Crystallography Open Database"}, "ground_state": {"method": "r²SCAN+rVV10", "program": "dft", "energy_above_hull_meV_per_atom": 3}, "notes_on_the_results": {"notes": ["The structure is the supercell's average, in AgInTe2's symmetry, and the atoms lie up to 0.20 Å from its sites. A learned potential took the relaxation's first steps, and DFT finished it."]}, "run_times": {"this_property": ["r²SCAN+rVV10 single point, 4 runs (8 atoms): from 6 s (32 k-points, spin-polarised) to 13 s (128 k-points) on 4 vCPUs, summing to 37 s.", "r²SCAN+rVV10 relaxation (8 atoms, 75 k-points, 4 steps): 10 s on 4 vCPUs (AMD EPYC 9R45).", "r²SCAN+rVV10 single point with band energies, 2 runs (8 atoms, 5×5×5 k-mesh): 11 s (bands at 3 k-points) and 65 s (bands at 61 k-points) on 4 vCPUs.", "r²SCAN+rVV10+SOC single point with band energies, 2 runs (8 atoms, 75 k-points): 10 s (bands at 9 k-points) and 49 s (with a search for the band edges over many further k-points) on 16 vCPUs.", "The learned potential PET-MAD, first guess at the structure, which DFT may not use (8 atoms): 14 s on 4 vCPUs (AMD EPYC).", "r²SCAN+rVV10 single point, 5 runs (8 atoms): from 9 s (147 k-points) to 17 s (80 k-points) on 4 vCPUs (AMD EPYC), summing to 66 s.", "r²SCAN+rVV10 relaxation (8 atoms, 75 k-points, 5 steps): 14 s on 4 vCPUs (AMD EPYC).", "r²SCAN+rVV10 relaxation (80 atoms, 2×2×2 k-mesh, 5 steps): 2.2 min on 16 vCPUs (AMD EPYC).", "r²SCAN+rVV10 single point with band energies, 4 runs (8 atoms): from 7 s (10 k-points, bands at 2 k-points) to 22 s (5×5×5 k-mesh, bands at 61 k-points) on 4 vCPUs (AMD EPYC), summing to 45 s.", "r²SCAN+rVV10 single point with band energies (80 atoms, 1 k-point, bands at 1 k-point): 23 s on 16 vCPUs (AMD EPYC).", "The learned potential PET-MAD, relaxations of the shaken end members, with the choice of their supercell (80 atoms): 46 s on 4 vCPUs (AMD EPYC).", "HSE06 single point with band energies, 4 runs (8 atoms, bands at 2 k-points): from 20 s (75 k-points) to 22 s (10 k-points) on 16 vCPUs (AMD EPYC), summing to 85 s.", "icet and the learned potential PET-MAD, search for a special quasirandom structure, and its relaxation to start DFT from (80 atoms): 47 s on 4 vCPUs (AMD EPYC).", "r²SCAN+rVV10+SOC single point with band energies, 2 runs (8 atoms, 10 k-points, bands at 2 k-points): 21 to 22 s each on 4 vCPUs (AMD EPYC).", "HSE06 single point with unfolded bands (80 atoms, 1 k-point, bands at 1 k-point): 22 min on 32 vCPUs (AMD EPYC).", "Together these used 14 vCPU-hours.", "Of these, the runs added for a random alloy's supercell (methods run: r²SCAN+rVV10, a learned potential, HSE06, r²SCAN+rVV10+SOC) used 13 vCPU-hours.", "A calculation may also rest on runs that weren't added for it.", "Its runs, timed or not, include those on its pure end members."]}}